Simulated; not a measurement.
{"formula": "Mg4Sb2O9", "space_group": "P-3c1", "property": "large polarons", "method": {"name": "r²SCAN, by Fröhlich's model and Feynman's solution of it, from the band masses, the Born charges and the vibrations at Γ", "program": "dft", "known_error": "In our tests on six simple semiconductors and halides, the electrons' coupling lay within 20% of the value that follows from measurements in five (listed by Devreese, arXiv:cond-mat/0004497) and was half of it in CuCl (whose measured phonon we took from memory), and holes, edges of d or f bands and compounds of Pb, Bi or Po weren't tested."}, "notes": ["Spin–orbit coupling is left out. Where an edge is made of the levels of Sb, other than s levels, it can change that carrier's mass severalfold, and the other values change with the mass.", "Masses are in electron masses, at the polar phonons' energy from each band edge, and α is the Fröhlich coupling. The model leaves out short-range forces, which can trap a carrier whatever its α.", "The remaining notes are on the crystal's structure and ground state.", "The gap in r²SCAN is typically 20 to 30% too narrow, by our tests."], "structure": {"cell": {"a": 5.169, "c": 13.962}, "sites": [["Mg", "4d", "1/3", "2/3", 0.0175], ["Mg", "4d", "1/3", "2/3", 0.3131], ["Sb", "4c", 0, 0, 0.1441], ["O", "6f", 0.2864, 0, 0.25], ["O", "12g", 0.0288, 0.3525, 0.9144]], "relaxed_in": "r²SCAN", "starting_structure": "a calculated one from the Alexandria database"}, "values": {"electron_frohlich_coupling": 1.52, "electron_polaron_binding_meV": 124, "electron_polaron_mass_m_e": 0.52, "hole_frohlich_coupling": 4.93, "hole_polaron_binding_meV": 428, "hole_polaron_mass_m_e": null, "mean_longitudinal_polar_phonon_meV": 80}, "ground_state": {"method": "r²SCAN", "program": "dft", "energy_above_hull_meV_per_atom": 0, "magnetic_order": "none"}, "notes_on_the_results": {"notes": ["ε∞ is 3.38 and ε₀ is 9.24, and 1/ε∞ − 1/ε₀, as a mean over directions, is 0.187. The longitudinal polar modes that screen most lie between 58 and 93 meV.", "Electrons, at Γ: the conductivity mass is 0.39, and α uses ⟨√m⟩² = 0.38. Summed over the polar modes, α is 1.52, and with a mean phonon of 80 meV the length √(ħ/2mω) is 11.1 Å. The polaron is bound by 124 meV, and its mass is 0.52.", "Holes, at M: the conductivity mass is 4.5, and α uses ⟨√m⟩² = 4.2. Summed over the polar modes, α is 4.93, and with a mean phonon of 81 meV the length √(ħ/2mω) is 3.3 Å. The polaron is bound by 428 meV, and its mass is 27. With the band's anisotropy, the coupling adds to the polaron's mass, to first order, as α = 7.00 would in a round band. By direction and band, the masses run from about 1.3 to 14 or more, so one mass stands for them only roughly. The polaron's mass counts as no value, since at so strong a coupling it rises steeply with any error in α, and the carrier may trap itself. Many carriers would lie further from the edge than the band was followed, so the conductivity mass and the polaron's mass are rough. Another valley at Γ, 0.07 eV further from the gap, is left out.", "Each band within 0.12 eV of an edge is calculated out to 0.4 Å⁻¹ from it, and interpolated smoothly between the calculated directions. The conductivity mass is from the carriers' mean squared speed in those bands, by Boltzmann's weights. Their kT is set to two fifths of the phonons' energy, so that a parabolic band's current would be carried at that energy.", "For the coupling and the range of masses, a band is taken as a parabola in each direction, which understates α and the polaron's mass where it flattens further out. Where it doesn't reach the phonons' energy, the parabola is fitted where it comes nearest to that, and is rough. In the coupling, a split-off band counts by its Boltzmann factor at 300 K, or is left out if it's over 0.04 eV away and flat in some direction. A polaron's mass is the conductivity mass times the factor that Feynman's whole solution gives for the ellipsoid that best fits its band."]}, "run_times": {"this_property": ["r²SCAN DFPT Γ-point phonons, permittivity and Born charges with their ground state (30 atoms, 36 k-points, further k-points of its own for the field's response): 64 s on 16 vCPUs (AMD EPYC).", "r²SCAN single point with band energies, 2 runs (30 atoms, 36 k-points): 9 s (bands at 56 k-points) and 11 s (bands at 98 k-points) on 16 vCPUs.", "r²SCAN single point with band energies, 2 runs (30 atoms, 36 k-points, bands at 4 k-points): 11 s each on 4 vCPUs (AMD EPYC).", "Together these used 24 vCPU-minutes."]}}